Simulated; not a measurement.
{"formula": "Y2Te4O11", "space_group": "C2/c", "property": "band gap", "method": {"name": "HSE06, without phonons or spin–orbit coupling, but for the values that name the coupling", "program": "dft"}, "notes": ["HSE06's band edges were sought on its k-mesh, at points where the ground state's bands lie at or near their edges, and where its own levels pointed to a narrower gap. So a place that symmetry doesn't fix is usually taken from those bands, and is only rough.", "The change that spin–orbit coupling makes to the gap is from HSE06 made self-consistent with it.", "Coordinates of k are in the reciprocal axes of the conventional cell."], "values": {"band_gap_eV": 4.64, "gap_type": "indirect", "valence_top_at": "Γ", "conduction_bottom_at": "near k = (1, 0.4, 0)", "least_direct_gap_eV": 4.73, "least_direct_gap_at": "near k = (1, 0.4, 0)", "band_gap_with_spin_orbit_eV": 4.62, "least_direct_gap_with_spin_orbit_eV": 4.71}, "structure": {"cell": {"a": 12.41, "b": 5.129, "c": 16.137, "beta": 105.62}, "sites": [["Y", "8f", 0.1188, 0.2487, 0.0367], ["Te", "8f", 0.121, 0.2206, 0.6985], ["Te", "8f", 0.1287, 0.2194, 0.3744], ["O", "4e", 0, 0.652, 0.25], ["O", "8f", 0.0242, 0.0813, 0.5959], ["O", "8f", 0.0707, 0.3906, 0.4553], ["O", "8f", 0.1464, 0.4444, 0.1671], ["O", "8f", 0.2075, 0.0448, 0.9465], ["O", "8f", 0.2468, 0.0642, 0.6263]], "relaxed_in": "r²SCAN", "starting_structure": "a calculated one from the Materials Project"}, "ground_state": {"method": "r²SCAN", "program": "dft", "energy_above_hull_meV_per_atom": 0, "band_gap_eV": 3.82, "band_gap_with_spin_orbit_eV": 3.79, "magnetic_order": "none"}, "notes_on_the_results": {"on_the_method": {"known_error": "In our tests on crystals other than halides to which it gave 4 to 6 eV, HSE06 missed 14 measured band gaps by 0.4 eV on average, nearly always too narrow, and 28 edges of absorption by as much, either way."}}, "run_times": {"this_property": ["HSE06 single point with band energies, 2 runs (34 atoms): 29 s (12 k-points, bands at 1 k-point) and 68 s (15 k-points, bands at 8 k-points) on 16 vCPUs (AMD EPYC).", "HSE06+SOC single point with band energies (34 atoms, 12 k-points, bands at 1 k-point): 14 min on 8 vCPUs (AMD EPYC).", "Together these used 2.3 vCPU-hours."]}}